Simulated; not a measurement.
{"formula": "Fr2LiPuI6", "space_group": "Fm-3m", "property": "band gap", "method": {"name": "HSE06, without phonons or spin–orbit coupling", "program": "dft", "known_error": "We have no test on such magnets, and in our tests on four magnetic dioxides of actinides HSE06 missed the measured gap by 0.3 eV on average."}, "notes": ["Whether the gap is direct is judged in the zone of the magnetic cell, which is twice as large as the crystal's primitive cell and folds its bands.", "Spin–orbit coupling, which is left out, splits a partly filled f shell, and may change this gap markedly.", "The remaining notes are on the crystal's structure and ground state.", "Nearly all the compounds of Fr from which the hull is built are copies of like elements' compounds, so a missing competing phase is likelier than usual.", "A partly filled 5f shell has several states in r²SCAN, and a calculation can end in one that is up to 0.1 eV per atom above the lowest, with another gap and another ranking of the magnetic orders.", "r²SCAN puts the filled 5f levels of plutonium too high and the empty ones too low, so the real gap may be much wider than r²SCAN's, as it was by 1.5 to 2 eV in our tests of three dioxides.", "r²SCAN+rVV10 can choose the wrong magnetic order, or give one to a crystal that really has none."], "caution": "The crystal's structure or ground state is in some doubt; see the notes after the results.", "values": {"band_gap_eV": 2.92, "gap_type": "indirect", "least_direct_gap_eV": 2.97, "band_gap_with_spin_orbit_eV": null}, "structure": {"cell": {"a": 12.006}, "sites": [["Fr", "8c", 0.25, 0.25, 0.25], ["Li", "4a", 0, 0, 0], ["Pu", "4b", 0.5, 0.5, 0.5], ["I", "24e", 0.2448, 0, 0]], "relaxed_in": "r²SCAN+rVV10", "starting_structure": "a guess, made by putting other elements into another crystal's structure, with its cell estimated from like compounds, by learned potentials and a fit to DFT's volumes"}, "ground_state": {"method": "r²SCAN+rVV10", "program": "dft", "energy_above_hull_meV_per_atom": 0, "band_gap_eV": 1.04, "band_gap_with_spin_orbit_eV": 0.83, "magnetic_order": "antiferromagnetic", "kind_of_order_is_decided_in_this_method": false}, "notes_on_the_results": {"notes": ["HSE06 with spin–orbit coupling isn't set up here for magnets. The change that the coupling makes in r²SCAN+rVV10 would leave a gap of 2.71 eV, but what it does to this partly filled shell there needn't hold in HSE06.", "The remaining notes are on the crystal's structure and ground state.", "The ground state's moments on plutonium are the spins alone, without the orbital moments that spin–orbit coupling brings. The real moments on plutonium, and their order, may be quite different, or they may vanish.", "The magnetic order is undecided, since the orders that were compared may have ended in different structures or states.", "A distortion to a lower symmetry shifts atoms by up to 0.01 Å, which is averaged out in the structure that is given.", "The ground state's band edges weren't searched for again with spin–orbit coupling, so its gap with that may be too wide."]}, "run_times": {"this_property": ["HSE06 single point with band energies, 2 runs (20 atoms, 4 k-points, bands at 3 k-points, spin-polarised): 6.1 to 17 min each on 32 vCPUs (Intel Xeon).", "PBEsol+U single point, 2 runs (20 atoms, 4 k-points, spin-polarised): 63 to 64 s each on 4 vCPUs (Intel Xeon).", "PBEsol+U search for the lowest filling of the orbitals (20 atoms, 4 k-points, spin-polarised, light settings): 55 s on 16 vCPUs (AMD EPYC).", "Together these used 13 vCPU-hours."]}}